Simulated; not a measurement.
{"formula": "Mn2(PO4)(P2O7)", "space_group": "P-1", "property": "orbital make-up of the electronic states", "method": {"name": "r²SCAN+U (U = 1.7 eV on Mn), with Löwdin's projections of the states", "program": "our DFT code", "known_error": "In our tests on eleven compounds of Cr to Ni, VASP's U, which acts on other orbitals than our DFT code's, gave the d states 1 to 9 points more of the valence edge, in one made the lowest empty state another band's, and moved the d states' centre up by up to 0.4 eV and the anion's p down by up to 0.6 in the five where those were compared, while another choice of orbitals often changes a share by 10 to 60% of itself."}, "notes": ["Our DFT code projects the states on free atoms' orbitals, made orthogonal by Löwdin's method, and our own script averages over energy, so counts and shares are approximate.", "A shell's centre is the mean energy of the middle 80% of its filled states, over all its element's atoms, and its marks are the means around their 10% and 90% points. Its count includes its share of the bonds, so a formally empty shell has one too.", "What a shell has below the lowest energy that is counted, as in the 2s bands of N, O and F, is left out, so its count can be short.", "Energies are from the valence-band top, and states are counted down to −12 eV. A shell may have gaps between its marks, so its centre is a mean and needn't be a level. Weight in a distant band can pull a mark far out, and the centre too.", "The U lowers the filled states of the shell that it acts on and raises the empty ones, so these figures depend on its size.", "The shares of the highest filled and the lowest empty state are means over any states that are degenerate with them. Those within 0.3 eV can differ, since a flatter band nearby can outweigh that state.", "The rest of the states lies in shells that aren't named, such as most elements' outer s, or in no orbital, as between the atoms. Most metals' empty p shells aren't projected on, so their neighbours' counts and shares take in part of that weight.", "The remaining notes are on the crystal's structure and ground state.", "In our tests on oxides, the gap in r²SCAN with a U missed measured ones by 0.5 eV on average, and was about as often too wide as too narrow.", "r²SCAN+U can choose the wrong magnetic order, or give one to a crystal that really has none.", "With a U, an order of the d orbitals can distort a crystal far more than it really does."], "caution": "The crystal's structure or ground state is in some doubt; see the notes after the results.", "values": {"filled_shells": {"Mn 3d": {"electrons_per_atom": 4.8, "centre_eV": -4.31, "lower_mark_eV": -7.0, "upper_mark_eV": -1.3}, "P 3p": {"electrons_per_atom": 1.1, "centre_eV": -6.03, "lower_mark_eV": -8.9, "upper_mark_eV": -2.7}, "O 2p": {"electrons_per_atom": 5.0, "centre_eV": -3.77, "lower_mark_eV": -7.6, "upper_mark_eV": -1.2}}, "shares_within_0.3_eV_of_the_valence_band_top_percent": {"O 2p": 53, "Mn 3d": 40, "P 3p": 1, "the rest": 5}, "shares_within_0.3_eV_of_the_conduction_band_bottom_percent": {"Mn 3d": 53, "O 2p": 36, "P 3p": 1, "the rest": 9}, "shares_of_the_highest_filled_state_percent": {"O 2p": 55, "Mn 3d": 39, "P 3p": 1, "the rest": 5}, "shares_of_the_lowest_empty_state_percent": {"Mn 3d": 55, "O 2p": 32, "P 3p": 3, "the rest": 10}, "other_spins_edge_below_the_valence_band_top_eV": 0.66, "other_spins_edge_above_the_conduction_band_bottom_eV": 1.53, "top_and_bottom_have_opposite_spins": false}, "structure": {"cell": {"a": 7.084, "b": 7.151, "c": 8.616, "alpha": 72.28, "beta": 71.58, "gamma": 71.38}, "sites": [["Mn", "2i", 0.1134, 0.1412, 0.0357], ["Mn", "2i", 0.3671, 0.3787, 0.4613], ["P", "2i", 0.0447, 0.4657, 0.2436], ["P", "2i", 0.3196, 0.9407, 0.7129], ["P", "2i", 0.4622, 0.8392, 0.2101], ["O", "2i", 0.0374, 0.6337, 0.0823], ["O", "2i", 0.0543, 0.2589, 0.2103], ["O", "2i", 0.1384, 0.5045, 0.6102], ["O", "2i", 0.1378, 0.9696, 0.8734], ["O", "2i", 0.2444, 0.4529, 0.2817], ["O", "2i", 0.262, 0.8957, 0.1593], ["O", "2i", 0.2778, 0.1071, 0.5652], ["O", "2i", 0.3507, 0.2302, 0.9287], ["O", "2i", 0.3803, 0.7275, 0.6903], ["O", "2i", 0.4618, 0.68, 0.3745], ["O", "2i", 0.492, 0.0383, 0.2332]], "relaxed_in": "r²SCAN+U (U = 1.7 eV on Mn)", "starting_structure": "a calculated one from the Materials Project"}, "ground_state": {"method": "r²SCAN+U", "program": "our DFT code", "energy_above_hull_meV_per_atom": 40, "magnetic_order": "ferromagnetic"}, "notes_on_the_results": {"notes": ["The remaining notes are on the crystal's structure and ground state.", "The crystal's relaxation began in space group C2/c with 32 atoms in the primitive cell, and didn't keep that symmetry.", "The gap depends on the magnetic order: on the k-points of the final runs in r²SCAN+U, an order with opposed spins at +5.8 meV per Mn has a gap about 0.5 eV wider than the given order's.", "The electrons with a U may settle in several states, and this is the lowest that a search found in this cell."]}, "run_times": {"this_property": ["Our DFT code, r²SCAN+U single point with density of states (64 atoms, 60 k-points, 315-point k-mesh for the density of states, spin-polarised): 19 min on 16 vCPUs (AMD EPYC)."]}}